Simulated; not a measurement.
{"formula": "LaHfTaN3", "space_group": "P2_1/m", "property": "electric field gradients and quadrupole couplings", "method": {"name": "r²SCAN", "program": "dft", "known_error": "In our tests on 74 crystals, 83 quadrupole couplings of various elements lay typically 10% from the measured ones, and within 25% four times in five, though small ones can be far off."}, "notes": ["The gradients are for atoms at rest. Vzz is the tensor's principal value of largest size. A coupling is the size of eQVzz/h, for the isotope's tabulated quadrupole moment Q (Stone, IAEA, INDC(NDS)-0833, 2021). A site's number counts its element's sites in the structure's order.", "Spin–orbit coupling is left out, which can move the gradients at and beside Hf and Ta. In our tests it moved some heavy elements' by next to nothing, and Bi's in Bi₂Se₃ by over half."], "caution": "Some of these results are doubtful; see the notes after them.", "values": {"sites": {"La": {"Vzz_1e21_V_per_m2": -9.54, "asymmetry": 0.54, "isotope": "139La", "quadrupole_coupling_size_MHz": 47.5, "highest_NQR_line_MHz": 9.87}, "Hf": {"Vzz_1e21_V_per_m2": -9.64, "asymmetry": 0.66, "isotope": "177Hf", "quadrupole_coupling_size_MHz": 786, "highest_NQR_line_MHz": 161}, "Ta": {"Vzz_1e21_V_per_m2": -4.74, "asymmetry": 0.92, "isotope": "181Ta", "quadrupole_coupling_size_MHz": 363, "highest_NQR_line_MHz": 70.7}, "N1": {"Vzz_1e21_V_per_m2": -1.09, "asymmetry": 0.22, "Vzz_axis": "at 73° to its shortest bond (to Ta)", "isotope": "14N", "quadrupole_coupling_size_MHz": 0.54, "highest_NQR_line_MHz": 0.435}, "N2": {"Vzz_1e21_V_per_m2": -1.17, "asymmetry": 0.9, "Vzz_axis": "at 77° to its shortest bond (to Ta)", "isotope": "14N", "quadrupole_coupling_size_MHz": 0.577, "highest_NQR_line_MHz": 0.563}, "N3": {"Vzz_1e21_V_per_m2": -0.83, "asymmetry": 0.61, "Vzz_axis": "at 74° to its shortest bond (to Ta)", "isotope": "14N", "quadrupole_coupling_size_MHz": 0.41, "highest_NQR_line_MHz": 0.369}}}, "structure": {"cell": {"a": 5.768, "b": 3.3, "c": 8.555, "beta": 103.67}, "sites": [["La", "2e", 0.145, 0.25, 0.1907], ["Hf", "2e", 0.732, 0.25, 0.451], ["Ta", "2e", 0.3784, 0.25, 0.8601], ["N", "2e", 0.0675, 0.25, 0.6518], ["N", "2e", 0.5317, 0.25, 0.6478], ["N", "2e", 0.7332, 0.25, 0.0143]], "relaxed_in": "r²SCAN", "starting_structure": "a calculated one from the Alexandria database"}, "ground_state": {"method": "r²SCAN", "program": "dft", "energy_above_hull_meV_per_atom": 63, "magnetic_order": "none"}, "notes_on_the_results": {"notes": ["By Löwdin's projections, N1's p orbital along the axis of Vzz holds 1.42 electrons, and the two across it 1.40 each on average; N2's p orbital along the axis of Vzz holds 1.42 electrons, and the two across it 1.40 each on average; N3's p orbital along the axis of Vzz holds 1.39 electrons, and the two across it 1.36 each on average. These counts move charge from anions to cations, so they compare only between sites with like neighbours, and to about 0.03 electron. In our tests an imbalance of under 0.2 electron followed the gradient poorly.", "At La, Hf and Ta, a coarser mesh of k-points may change the gradient by up to a quarter, or by 0.04 × 10²¹ V/m² where it is small.", "Where the asymmetry is near 1, Vzz's sign and axis say little."]}, "run_times": {"this_property": ["r²SCAN single point with electric field gradients, 2 runs (12 atoms): 14 s (560 k-points) and 17 s (1,144 k-points) on 16 vCPUs (AMD EPYC).", "r²SCAN single point (12 atoms, 560 k-points): 22 s on 16 vCPUs (AMD EPYC).", "Together these used 14 vCPU-minutes."]}}